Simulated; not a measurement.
{"material": "amorphous Hf₀.₇Al₀.₃O₁.₃₅N₀.₃₄ on GaN", "family": "amorphous insulators on GaN and silicon carbide", "design": {"channel": "GaN", "host": "Hf", "guest": "Al", "share": 0.3, "nitrogen": 0.2}, "what": "one periodic stack of amorphous Hf₀.₇Al₀.₃O₁.₃₅N₀.₃₄ and GaN(0001), with two interfaces", "formula": "Al13Ga120Hf30H18N137O63", "method": "Quenched from the melt with the learned potential PET-MAD, and partly relaxed in r²SCAN with the channel's inner planes held. The barriers use this stack's line-up, HSE06 edges for the channel, and dielectric-dependent PBE0 edges for the vibrating glass. The channel is two mirrored halves, whose backs are capped with hydrogen and face each other across a gap.", "check_against_measurements": {"summary": "Barriers for holes were compared with 18 photoemission values from three groups, mostly of simple oxides on GaN. A change of insulator within one group's values was 0.63 eV off, against 1.03 eV for predicting no change, but among the metal oxides alone it was hardly better than predicting no change. Barriers for electrons failed the same check (1.6 eV off, no better than no change), and oxynitrides, the interface's own dipole and the other properties are unchecked.", "properties": {"barrier for holes": {"bar": "missed, with an error in a change of 0.63 eV, where 0.5 was allowed and predicting no change gives 1.03", "least_change_taken_as_resolved": "0.65 eV"}}, "failed": {"barrier for electrons": "an error in a change of 1.63 eV, against a bar of 0.50 and 1.60 for predicting no change"}}, "known_limit": "Against 12 measured cases on GaN and SiC, ten of this method's conduction edges were within about 0.8 eV, as often high as low. MgO's was about 3 eV too low, and that of an oxide of Al and Ti 1.5 eV too high. So a change in the barrier for electrons between insulators was no better than predicting none.", "caveats": ["By our own rule, a cell is partly crystallised if its cations' strongest Bragg peak is over half a perfect crystal's. Glassy ones have 0.15 to 0.4 of it, and some lie between.", "The hybrid's gaps of these glasses can miss those of real films by about 2 eV either way. Silica's is 9.9 eV against a measured 8.9 (Afanas'ev and Stesmans, 2000), and MgO's barriers on GaN are 2.3 eV for holes and 0.1 for electrons, against a measured 1.2 and 2.8 (Supardan and colleagues, 2019)."], "against_photoemission": "This very pair wasn't compared. In the check's HfO₂ on GaN, the barrier for holes is 0.31 eV above the median of 2 series of measurements (whose values span 1.3 eV). Nitrogen moves the valence edge, and this design may miss by another amount.", "quench_ps": 13.8, "partly_crystallised": false, "strongest_bragg_peak_of_the_cations": 0.206, "barriers_ev": {"electrons": 1.622, "holes": 0.122}, "r2scan_gap_at_one_k_point_ev": 1.814, "largest_force_left_ev_angstrom": 0.119, "structure_from_learned_potential": {"lattice_angstrom": [[9.567, 5.524, 0.0], [-9.567, 5.524, 0.0], [0.0, 0.0, 46.633]], "sites_fractional": [["Ga", 0.0043, 0.5072, 0.6021], ["Ga", 0.1672, 0.8357, 0.5998], ["Ga", 0.995, 0.9977, 0.6009], ["Ga", 0.1587, 0.3322, 0.5997], ["Ga", 0.3318, 0.6717, 0.6059], ["Ga", 0.3292, 0.1753, 0.6014], ["Ga", 0.4924, 0.4996, 0.5997], ["Ga", 0.6623, 0.8341, 0.602], ["Ga", 0.5011, 0.0042, 0.6004], ["Ga", 0.6589, 0.3383, 0.6011], ["Ga", 0.8274, 0.6663, 0.6], ["Ga", 0.8307, 0.1766, 0.6025], ["N", 0.1691, 0.6711, 0.5878], ["N", 0.3333, 0.0068, 0.5885], ["N", 0.1598, 0.1653, 0.5869], ["N", 0.326, 0.5028, 0.5888], ["N", 0.4977, 0.8353, 0.5883], ["N", 0.494, 0.3358, 0.5862], ["N", 0.6626, 0.6686, 0.5873], ["N", 0.8293, 0.0051, 0.5899], ["N", 0.6646, 0.1723, 0.5878], ["N", 0.833, 0.5018, 0.5888], ["N", 0.9968, 0.8319, 0.5875], ["N", 0.9952, 0.3375, 0.5871], ["Ga", 0.1676, 0.6666, 0.5461], ["Ga", 0.3337, 0.0013, 0.546], ["Ga", 0.1662, 0.1665, 0.5455], ["Ga", 0.3321, 0.5012, 0.5464], ["Ga", 0.499, 0.8327, 0.5464], ["Ga", 0.4993, 0.3334, 0.5451], ["Ga", 0.6661, 0.6671, 0.5455], ["Ga", 0.8326, 0.0009, 0.5466], ["Ga", 0.6668, 0.1674, 0.5459], ["Ga", 0.8338, 0.4999, 0.5462], ["Ga", 0.9998, 0.8331, 0.5455], ["Ga", 0.999, 0.3338, 0.5457], ["N", 0.0, 0.5, 0.5323], ["N", 0.1667, 0.8333, 0.5323], ["N", 0.0, 0.0, 0.5323], ["N", 0.1667, 0.3333, 0.5323], ["N", 0.3333, 0.6667, 0.5323], ["N", 0.3333, 0.1667, 0.5323], ["N", 0.5, 0.5, 0.5323], ["N", 0.6667, 0.8333, 0.5323], ["N", 0.5, 0.0, 0.5323], ["N", 0.6667, 0.3333, 0.5323], ["N", 0.8333, 0.6667, 0.5323], ["N", 0.8333, 0.1667, 0.5323], ["Ga", 0.0, 0.5, 0.4903], ["Ga", 0.1667, 0.8333, 0.4903], ["Ga", 0.0, 0.0, 0.4903], ["Ga", 0.1667, 0.3333, 0.4903], ["Ga", 0.3333, 0.6667, 0.4903], ["Ga", 0.3333, 0.1667, 0.4903], ["Ga", 0.5, 0.5, 0.4903], ["Ga", 0.6667, 0.8333, 0.4903], ["Ga", 0.5, 0.0, 0.4903], ["Ga", 0.6667, 0.3333, 0.4903], ["Ga", 0.8333, 0.6667, 0.4903], ["Ga", 0.8333, 0.1667, 0.4903], ["N", 0.1667, 0.6667, 0.4766], ["N", 0.3333, 1.0, 0.4766], ["N", 0.1667, 0.1667, 0.4766], ["N", 0.3333, 0.5, 0.4766], ["N", 0.5, 0.8333, 0.4766], ["N", 0.5, 0.3333, 0.4766], ["N", 0.6667, 0.6667, 0.4766], ["N", 0.8333, 1.0, 0.4766], ["N", 0.6667, 0.1667, 0.4766], ["N", 0.8333, 0.5, 0.4766], ["N", 0.0, 0.8333, 0.4766], ["N", 1.0, 0.3333, 0.4766], ["Ga", 0.1667, 0.6667, 0.4346], ["Ga", 0.3333, 1.0, 0.4346], ["Ga", 0.1667, 0.1667, 0.4346], ["Ga", 0.3333, 0.5, 0.4346], ["Ga", 0.5, 0.8333, 0.4346], ["Ga", 0.5, 0.3333, 0.4346], ["Ga", 0.6667, 0.6667, 0.4346], ["Ga", 0.8333, 1.0, 0.4346], ["Ga", 0.6667, 0.1667, 0.4346], ["Ga", 0.8333, 0.5, 0.4346], ["Ga", 0.0, 0.8333, 0.4346], ["Ga", 1.0, 0.3333, 0.4346], ["N", 0.0, 0.5, 0.4209], ["N", 0.1667, 0.8333, 0.4209], ["N", 0.0, 0.0, 0.4209], ["N", 0.1667, 0.3333, 0.4209], ["N", 0.3333, 0.6667, 0.4209], ["N", 0.3333, 0.1667, 0.4209], ["N", 0.5, 0.5, 0.4209], ["N", 0.6667, 0.8333, 0.4209], ["N", 0.5, 0.0, 0.4209], ["N", 0.6667, 0.3333, 0.4209], ["N", 0.8333, 0.6667, 0.4209], ["N", 0.8333, 0.1667, 0.4209], ["Ga", 0.0, 0.5, 0.3789], ["Ga", 0.1667, 0.8333, 0.3789], ["Ga", 0.0, 0.0, 0.3789], ["Ga", 0.1667, 0.3333, 0.3789], ["Ga", 0.3333, 0.6667, 0.3789], ["Ga", 0.3333, 0.1667, 0.3789], ["Ga", 0.5, 0.5, 0.3789], ["Ga", 0.6667, 0.8333, 0.3789], ["Ga", 0.5, 0.0, 0.3789], ["Ga", 0.6667, 0.3333, 0.3789], ["Ga", 0.8333, 0.6667, 0.3789], ["Ga", 0.8333, 0.1667, 0.3789], ["N", 0.1667, 0.6667, 0.3652], ["N", 0.3333, 1.0, 0.3652], ["N", 0.1667, 0.1667, 0.3652], ["N", 0.3333, 0.5, 0.3652], ["N", 0.5, 0.8333, 0.3652], ["N", 0.5, 0.3333, 0.3652], ["N", 0.6667, 0.6667, 0.3652], ["N", 0.8333, 1.0, 0.3652], ["N", 0.6667, 0.1667, 0.3652], ["N", 0.8333, 0.5, 0.3652], ["N", 0.0, 0.8333, 0.3652], ["N", 1.0, 0.3333, 0.3652], ["H", 0.3333, 1.0, 0.3433], ["H", 0.1667, 0.1667, 0.3433], ["H", 0.3333, 0.5, 0.3433], ["H", 0.5, 0.8333, 0.3433], ["H", 0.6667, 0.6667, 0.3433], ["H", 0.6667, 0.1667, 0.3433], ["H", 0.8333, 0.5, 0.3433], ["H", 0.0, 0.8333, 0.3433], ["H", 1.0, 0.3333, 0.3433], ["Ga", 0.0068, 0.5022, 0.9974], ["Ga", 0.1794, 0.8398, 0.9964], ["Ga", 0.0092, 0.9988, 0.9981], ["Ga", 0.1727, 0.334, 0.0006], ["Ga", 0.3404, 0.6657, 0.9992], ["Ga", 0.3412, 0.1664, 0.0018], ["Ga", 0.5037, 0.4993, 0.9994], ["Ga", 0.6735, 0.834, 0.0027], ["Ga", 0.5098, 0.999, 0.001], ["Ga", 0.6749, 0.3353, 0.0039], ["Ga", 0.8433, 0.6684, 0.0016], ["Ga", 0.8371, 0.1658, 0.9994], ["N", 0.1737, 0.6689, 0.0129], ["N", 0.343, 0.0007, 0.0141], ["N", 0.1728, 0.1649, 0.0137], ["N", 0.3396, 0.4995, 0.0139], ["N", 0.5064, 0.832, 0.0142], ["N", 0.5058, 0.3364, 0.0143], ["N", 0.6717, 0.6654, 0.0132], ["N", 0.8411, 0.0008, 0.0136], ["N", 0.6734, 0.1665, 0.0143], ["N", 0.8422, 0.503, 0.0148], ["N", 0.0106, 0.8352, 0.013], ["N", 0.0025, 0.3336, 0.0128], ["Ga", 0.1671, 0.6672, 0.0546], ["Ga", 0.3336, 0.9989, 0.0557], ["Ga", 0.167, 0.1661, 0.0555], ["Ga", 0.334, 0.5002, 0.0556], ["Ga", 0.4998, 0.8326, 0.056], ["Ga", 0.5001, 0.334, 0.0562], ["Ga", 0.667, 0.6658, 0.0558], ["Ga", 0.8353, 0.0009, 0.0556], ["Ga", 0.6676, 0.1659, 0.0562], ["Ga", 0.836, 0.5012, 0.0562], ["Ga", 0.0028, 0.8346, 0.0551], ["Ga", 0.0, 0.3341, 0.055], ["N", 0.0, 0.5, 0.0694], ["N", 0.1667, 0.8333, 0.0694], ["N", 0.0, 0.0, 0.0694], ["N", 0.1667, 0.3333, 0.0694], ["N", 0.3333, 0.6667, 0.0694], ["N", 0.3333, 0.1667, 0.0694], ["N", 0.5, 0.5, 0.0694], ["N", 0.6667, 0.8333, 0.0694], ["N", 0.5, 0.0, 0.0694], ["N", 0.6667, 0.3333, 0.0694], ["N", 0.8333, 0.6667, 0.0694], ["N", 0.8333, 0.1667, 0.0694], ["Ga", 0.0, 0.5, 0.1114], ["Ga", 0.1667, 0.8333, 0.1114], ["Ga", 0.0, 0.0, 0.1114], ["Ga", 0.1667, 0.3333, 0.1114], ["Ga", 0.3333, 0.6667, 0.1114], ["Ga", 0.3333, 0.1667, 0.1114], ["Ga", 0.5, 0.5, 0.1114], ["Ga", 0.6667, 0.8333, 0.1114], ["Ga", 0.5, 0.0, 0.1114], ["Ga", 0.6667, 0.3333, 0.1114], ["Ga", 0.8333, 0.6667, 0.1114], ["Ga", 0.8333, 0.1667, 0.1114], ["N", 0.1667, 0.6667, 0.1251], ["N", 0.3333, 1.0, 0.1251], ["N", 0.1667, 0.1667, 0.1251], ["N", 0.3333, 0.5, 0.1251], ["N", 0.5, 0.8333, 0.1251], ["N", 0.5, 0.3333, 0.1251], ["N", 0.6667, 0.6667, 0.1251], ["N", 0.8333, 1.0, 0.1251], ["N", 0.6667, 0.1667, 0.1251], ["N", 0.8333, 0.5, 0.1251], ["N", 0.0, 0.8333, 0.1251], ["N", 1.0, 0.3333, 0.1251], ["Ga", 0.1667, 0.6667, 0.1671], ["Ga", 0.3333, 1.0, 0.1671], ["Ga", 0.1667, 0.1667, 0.1671], ["Ga", 0.3333, 0.5, 0.1671], ["Ga", 0.5, 0.8333, 0.1671], ["Ga", 0.5, 0.3333, 0.1671], ["Ga", 0.6667, 0.6667, 0.1671], ["Ga", 0.8333, 1.0, 0.1671], ["Ga", 0.6667, 0.1667, 0.1671], ["Ga", 0.8333, 0.5, 0.1671], ["Ga", 0.0, 0.8333, 0.1671], ["Ga", 1.0, 0.3333, 0.1671], ["N", 0.0, 0.5, 0.1808], ["N", 0.1667, 0.8333, 0.1808], ["N", 0.0, 0.0, 0.1808], ["N", 0.1667, 0.3333, 0.1808], ["N", 0.3333, 0.6667, 0.1808], ["N", 0.3333, 0.1667, 0.1808], ["N", 0.5, 0.5, 0.1808], ["N", 0.6667, 0.8333, 0.1808], ["N", 0.5, 0.0, 0.1808], ["N", 0.6667, 0.3333, 0.1808], ["N", 0.8333, 0.6667, 0.1808], ["N", 0.8333, 0.1667, 0.1808], ["Ga", 0.0, 0.5, 0.2228], ["Ga", 0.1667, 0.8333, 0.2228], ["Ga", 0.0, 0.0, 0.2228], ["Ga", 0.1667, 0.3333, 0.2228], ["Ga", 0.3333, 0.6667, 0.2228], ["Ga", 0.3333, 0.1667, 0.2228], ["Ga", 0.5, 0.5, 0.2228], ["Ga", 0.6667, 0.8333, 0.2228], ["Ga", 0.5, 0.0, 0.2228], ["Ga", 0.6667, 0.3333, 0.2228], ["Ga", 0.8333, 0.6667, 0.2228], ["Ga", 0.8333, 0.1667, 0.2228], ["N", 0.1667, 0.6667, 0.2365], ["N", 0.3333, 1.0, 0.2365], ["N", 0.1667, 0.1667, 0.2365], ["N", 0.3333, 0.5, 0.2365], ["N", 0.5, 0.8333, 0.2365], ["N", 0.5, 0.3333, 0.2365], ["N", 0.6667, 0.6667, 0.2365], ["N", 0.8333, 1.0, 0.2365], ["N", 0.6667, 0.1667, 0.2365], ["N", 0.8333, 0.5, 0.2365], ["N", 0.0, 0.8333, 0.2365], ["N", 1.0, 0.3333, 0.2365], ["H", 0.3333, 1.0, 0.2584], ["H", 0.1667, 0.1667, 0.2584], ["H", 0.3333, 0.5, 0.2584], ["H", 0.5, 0.8333, 0.2584], ["H", 0.6667, 0.6667, 0.2584], ["H", 0.6667, 0.1667, 0.2584], ["H", 0.8333, 0.5, 0.2584], ["H", 0.0, 0.8333, 0.2584], ["H", 1.0, 0.3333, 0.2584], ["O", 0.8271, 0.644, 0.8529], ["Hf", 0.6933, 0.4115, 0.7688], ["N", 0.0089, 0.5342, 0.9569], ["Hf", 0.2736, 0.5992, 0.8258], ["N", 0.2039, 0.1805, 0.8032], ["O", 0.8144, 0.4021, 0.6901], ["N", 0.2821, 0.9306, 0.8034], ["O", 0.5012, 0.5071, 0.6391], ["O", 0.5068, 0.4922, 0.9576], ["O", 0.652, 0.0805, 0.6941], ["Hf", 0.1324, 0.1518, 0.6634], ["O", 0.887, 0.1969, 0.8549], ["N", 0.7313, 0.9103, 0.8549], ["N", 0.7789, 0.5686, 0.7385], ["O", 0.5532, 0.8536, 0.9134], ["O", 0.1716, 0.8438, 0.6403], ["Hf", 0.661, 0.5143, 0.8787], ["O", 0.6264, 0.3419, 0.6396], ["O", 0.8311, 0.2279, 0.6422], ["O", 0.9554, 0.144, 0.69], ["Hf", 0.3844, 0.3639, 0.8174], ["Al", 0.9109, 0.7425, 0.7752], ["Hf", 0.0123, 0.1617, 0.9408], ["O", 0.537, 0.0047, 0.9602], ["Hf", 0.9287, 0.0726, 0.8758], ["O", 0.3352, 0.2209, 0.8531], ["Hf", 0.8238, 0.8153, 0.9387], ["Al", 0.5295, 0.6914, 0.7886], ["Hf", 0.5329, 0.3336, 0.9396], ["Al", 0.669, 0.9818, 0.9413], ["Hf", 0.4499, 0.3561, 0.672], ["N", 0.6485, 0.8478, 0.703], ["Hf", 0.0291, 0.4533, 0.7769], ["O", 0.4987, 0.4921, 0.8545], ["Al", 0.4952, 0.7748, 0.7279], ["O", 0.1079, 0.2141, 0.8994], ["Al", 0.9009, 0.5387, 0.7146], ["O", 0.369, 0.903, 0.6884], ["O", 0.9958, 0.971, 0.6405], ["O", 0.8771, 0.8496, 0.7515], ["O", 0.4786, 0.1295, 0.9163], ["O", 0.1026, 0.2862, 0.6381], ["Hf", 0.4821, 0.073, 0.7217], ["Hf", 0.725, 0.1467, 0.7733], ["O", 0.2856, 0.9852, 0.7375], ["O", 0.5523, 0.6869, 0.7511], ["O", 0.9865, 0.4882, 0.7395], ["O", 0.4464, 0.7838, 0.8024], ["Al", 0.0018, 0.3486, 0.6564], ["N", 0.3457, 0.6989, 0.6458], ["O", 0.9852, 0.8899, 0.8032], ["O", 0.0947, 0.4283, 0.6888], ["N", 0.612, 0.2148, 0.7509], ["O", 0.6956, 0.3606, 0.9646], ["Hf", 0.1042, 0.2775, 0.7194], ["Al", 0.1868, 0.6767, 0.9519], ["O", 0.0853, 0.3162, 0.765], ["Hf", 0.9931, 0.8026, 0.6627], ["O", 0.8531, 0.0815, 0.8003], ["O", 0.6885, 0.7284, 0.8031], ["O", 0.0681, 0.7795, 0.757], ["Al", 0.7804, 0.039, 0.7072], ["Hf", 0.1967, 0.634, 0.6771], ["Hf", 0.4336, 0.9299, 0.8288], ["O", 0.8359, 0.664, 0.9603], ["O", 0.1571, 0.9874, 0.6844], ["Hf", 0.0279, 0.1075, 0.7792], ["O", 0.6715, 0.8299, 0.96], ["Hf", 0.3052, 0.3682, 0.8803], ["N", 0.2278, 0.8564, 0.9563], ["Al", 0.3884, 0.0149, 0.9464], ["Al", 0.7556, 0.0699, 0.8328], ["O", 0.8483, 0.5906, 0.7973], ["Hf", 0.4781, 0.6487, 0.9337], ["Hf", 0.8498, 0.4706, 0.8302], ["O", 0.6462, 0.808, 0.6423], ["O", 0.0377, 0.6778, 0.6913], ["Hf", 0.0783, 0.9284, 0.7268], ["N", 0.3146, 0.1898, 0.642], ["N", 0.2653, 0.3029, 0.6928], ["O", 0.238, 0.4207, 0.8453], ["O", 0.3571, 0.6791, 0.704], ["N", 0.3381, 0.6553, 0.9587], ["O", 0.8995, 0.82, 0.6978], ["N", 0.6745, 0.3521, 0.8571], ["Hf", 0.7209, 0.7096, 0.7228], ["O", 0.1579, 0.311, 0.9621], ["O", 0.5116, 0.0174, 0.6413], ["Hf", 0.2697, 0.8328, 0.7676], ["O", 0.4681, 0.3463, 0.8996], ["O", 0.8238, 0.1335, 0.9586], ["O", 0.4674, 0.8988, 0.7467], ["O", 0.0421, 0.5121, 0.6412], ["O", 0.0559, 0.5233, 0.827], ["O", 0.3328, 0.001, 0.8564], ["Hf", 0.1905, 0.0255, 0.8286], ["Hf", 0.3418, 0.0264, 0.6603], ["N", 0.9941, 0.9872, 0.9574], ["O", 0.8318, 0.0025, 0.9147], ["O", 0.3551, 0.5315, 0.9038], ["O", 0.8283, 0.1123, 0.7418], ["O", 0.7283, 0.4615, 0.9167], ["N", 0.0975, 0.1079, 0.7386], ["O", 0.5381, 0.3882, 0.7929], ["O", 0.8125, 0.6766, 0.6409], ["O", 0.2071, 0.6331, 0.7824], ["O", 0.6123, 0.5691, 0.6883], ["Al", 0.8405, 0.509, 0.9471], ["O", 0.691, 0.6868, 0.9082], ["Hf", 0.6848, 0.2478, 0.6679], ["Hf", 0.4945, 0.1761, 0.8742], ["Hf", 0.5108, 0.8514, 0.6684], ["O", 0.388, 0.1661, 0.9629], ["O", 0.5748, 0.0352, 0.865], ["O", 0.016, 0.9747, 0.8553], ["Hf", 0.8246, 0.8076, 0.8337], ["Al", 0.6481, 0.6539, 0.6543], ["N", 0.484, 0.1966, 0.6874], ["Al", 0.566, 0.8722, 0.8754], ["N", 0.8211, 0.3436, 0.7927], ["O", 0.3974, 0.7585, 0.8556], ["O", 0.6181, 0.0637, 0.8108], ["O", 0.3818, 0.5316, 0.8002]]}, "structure_after_r2scan": {"lattice_angstrom": [[9.567, 5.524, 0.0], [-9.567, 5.524, 0.0], [0.0, 0.0, 46.633]], "sites_fractional": [["Ga", 0.0026, 0.5024, 0.6028], ["Ga", 0.1636, 0.8313, 0.5999], ["Ga", 0.9927, 0.9946, 0.6012], ["Ga", 0.1538, 0.3293, 0.6017], ["Ga", 0.33, 0.6693, 0.6053], ["Ga", 0.3267, 0.1724, 0.6019], ["Ga", 0.4889, 0.4953, 0.5995], ["Ga", 0.6595, 0.8307, 0.602], ["Ga", 0.4993, 0.0017, 0.6007], ["Ga", 0.6578, 0.3358, 0.6013], ["Ga", 0.8249, 0.6635, 0.6002], ["Ga", 0.8294, 0.1723, 0.6021], ["N", 0.1657, 0.6673, 0.5877], ["N", 0.3307, 0.0032, 0.5888], ["N", 0.1572, 0.164, 0.5875], ["N", 0.3222, 0.4984, 0.5889], ["N", 0.4968, 0.8341, 0.5881], ["N", 0.4924, 0.3323, 0.5863], ["N", 0.6599, 0.6654, 0.5873], ["N", 0.8269, 0.0007, 0.5896], ["N", 0.6626, 0.1698, 0.5878], ["N", 0.8318, 0.4996, 0.589], ["N", 0.9943, 0.8293, 0.5874], ["N", 0.9932, 0.3344, 0.587], ["Ga", 0.167, 0.6661, 0.5463], ["Ga", 0.3334, 0.0011, 0.5463], ["Ga", 0.1658, 0.1668, 0.546], ["Ga", 0.3309, 0.5001, 0.5467], ["Ga", 0.4991, 0.8328, 0.5464], ["Ga", 0.499, 0.3329, 0.5453], ["Ga", 0.6659, 0.6668, 0.5456], ["Ga", 0.8323, 0.0004, 0.5467], ["Ga", 0.6665, 0.1672, 0.5461], ["Ga", 0.8339, 0.4997, 0.5465], ["Ga", 0.9994, 0.8329, 0.5457], ["Ga", 0.9993, 0.3337, 0.5459], ["N", 0.0, 0.5, 0.5323], ["N", 0.1667, 0.8333, 0.5323], ["N", 0.0, 0.0, 0.5323], ["N", 0.1667, 0.3333, 0.5323], ["N", 0.3333, 0.6667, 0.5323], ["N", 0.3333, 0.1667, 0.5323], ["N", 0.5, 0.5, 0.5323], ["N", 0.6667, 0.8333, 0.5323], ["N", 0.5, 0.0, 0.5323], ["N", 0.6667, 0.3333, 0.5323], ["N", 0.8333, 0.6667, 0.5323], ["N", 0.8333, 0.1667, 0.5323], ["Ga", 0.0, 0.5, 0.4903], ["Ga", 0.1667, 0.8333, 0.4903], ["Ga", 0.0, 0.0, 0.4903], ["Ga", 0.1667, 0.3333, 0.4903], ["Ga", 0.3333, 0.6667, 0.4903], ["Ga", 0.3333, 0.1667, 0.4903], ["Ga", 0.5, 0.5, 0.4903], ["Ga", 0.6667, 0.8333, 0.4903], ["Ga", 0.5, 0.0, 0.4903], ["Ga", 0.6667, 0.3333, 0.4903], ["Ga", 0.8333, 0.6667, 0.4903], ["Ga", 0.8333, 0.1667, 0.4903], ["N", 0.1667, 0.6667, 0.4766], ["N", 0.3333, 1.0, 0.4766], ["N", 0.1667, 0.1667, 0.4766], ["N", 0.3333, 0.5, 0.4766], ["N", 0.5, 0.8333, 0.4766], ["N", 0.5, 0.3333, 0.4766], ["N", 0.6667, 0.6667, 0.4766], ["N", 0.8333, 1.0, 0.4766], ["N", 0.6667, 0.1667, 0.4766], ["N", 0.8333, 0.5, 0.4766], ["N", 0.0, 0.8333, 0.4766], ["N", 1.0, 0.3333, 0.4766], ["Ga", 0.1667, 0.6667, 0.4346], ["Ga", 0.3333, 1.0, 0.4346], ["Ga", 0.1667, 0.1667, 0.4346], ["Ga", 0.3333, 0.5, 0.4346], ["Ga", 0.5, 0.8333, 0.4346], ["Ga", 0.5, 0.3333, 0.4346], ["Ga", 0.6667, 0.6667, 0.4346], ["Ga", 0.8333, 1.0, 0.4346], ["Ga", 0.6667, 0.1667, 0.4346], ["Ga", 0.8333, 0.5, 0.4346], ["Ga", 0.0, 0.8333, 0.4346], ["Ga", 1.0, 0.3333, 0.4346], ["N", 0.0, 0.5, 0.4209], ["N", 0.1667, 0.8333, 0.4209], ["N", 0.0, 0.0, 0.4209], ["N", 0.1667, 0.3333, 0.4209], ["N", 0.3333, 0.6667, 0.4209], ["N", 0.3333, 0.1667, 0.4209], ["N", 0.5, 0.5, 0.4209], ["N", 0.6667, 0.8333, 0.4209], ["N", 0.5, 0.0, 0.4209], ["N", 0.6667, 0.3333, 0.4209], ["N", 0.8333, 0.6667, 0.4209], ["N", 0.8333, 0.1667, 0.4209], ["Ga", 0.0, 0.5, 0.3789], ["Ga", 0.1667, 0.8333, 0.3789], ["Ga", 0.0, 0.0, 0.3789], ["Ga", 0.1667, 0.3333, 0.3789], ["Ga", 0.3333, 0.6667, 0.3789], ["Ga", 0.3333, 0.1667, 0.3789], ["Ga", 0.5, 0.5, 0.3789], ["Ga", 0.6667, 0.8333, 0.3789], ["Ga", 0.5, 0.0, 0.3789], ["Ga", 0.6667, 0.3333, 0.3789], ["Ga", 0.8333, 0.6667, 0.3789], ["Ga", 0.8333, 0.1667, 0.3789], ["N", 0.1667, 0.6667, 0.3652], ["N", 0.3333, 1.0, 0.3652], ["N", 0.1667, 0.1667, 0.3652], ["N", 0.3333, 0.5, 0.3652], ["N", 0.5, 0.8333, 0.3652], ["N", 0.5, 0.3333, 0.3652], ["N", 0.6667, 0.6667, 0.3652], ["N", 0.8333, 1.0, 0.3652], ["N", 0.6667, 0.1667, 0.3652], ["N", 0.8333, 0.5, 0.3652], ["N", 0.0, 0.8333, 0.3652], ["N", 1.0, 0.3333, 0.3652], ["H", 0.3333, 1.0, 0.3433], ["H", 0.1667, 0.1667, 0.3433], ["H", 0.3333, 0.5, 0.3433], ["H", 0.5, 0.8333, 0.3433], ["H", 0.6667, 0.6667, 0.3433], ["H", 0.6667, 0.1667, 0.3433], ["H", 0.8333, 0.5, 0.3433], ["H", 0.0, 0.8333, 0.3433], ["H", 1.0, 0.3333, 0.3433], ["Ga", 0.0048, 0.5024, 0.9973], ["Ga", 0.1787, 0.84, 0.9964], ["Ga", 0.0075, 0.9985, 0.9979], ["Ga", 0.171, 0.3338, 0.0007], ["Ga", 0.3388, 0.665, 0.9991], ["Ga", 0.3401, 0.1665, 0.0019], ["Ga", 0.5025, 0.4986, 0.9993], ["Ga", 0.6723, 0.8339, 0.0024], ["Ga", 0.5085, 0.999, 0.0009], ["Ga", 0.6733, 0.3349, 0.0037], ["Ga", 0.8417, 0.6684, 0.0014], ["Ga", 0.8359, 0.1658, 0.9995], ["N", 0.1724, 0.6687, 0.0129], ["N", 0.3422, 0.0007, 0.0142], ["N", 0.1717, 0.1647, 0.0137], ["N", 0.3388, 0.499, 0.0139], ["N", 0.5054, 0.8321, 0.0141], ["N", 0.505, 0.3364, 0.0145], ["N", 0.6706, 0.6654, 0.0132], ["N", 0.8398, 0.0007, 0.0137], ["N", 0.6722, 0.1666, 0.0143], ["N", 0.8407, 0.5031, 0.0148], ["N", 0.0093, 0.8348, 0.0129], ["N", 0.0013, 0.3339, 0.0129], ["Ga", 0.1669, 0.6672, 0.0545], ["Ga", 0.3335, 0.9989, 0.0557], ["Ga", 0.1667, 0.166, 0.0554], ["Ga", 0.3339, 0.5001, 0.0555], ["Ga", 0.4997, 0.8327, 0.0559], ["Ga", 0.5, 0.3341, 0.0561], ["Ga", 0.6668, 0.6658, 0.0557], ["Ga", 0.8351, 0.0008, 0.0555], ["Ga", 0.6675, 0.166, 0.0561], ["Ga", 0.8358, 0.5013, 0.0561], ["Ga", 0.0025, 0.8344, 0.055], ["Ga", 0.9998, 0.3342, 0.055], ["N", 0.0, 0.5, 0.0694], ["N", 0.1667, 0.8333, 0.0694], ["N", 0.0, 0.0, 0.0694], ["N", 0.1667, 0.3333, 0.0694], ["N", 0.3333, 0.6667, 0.0694], ["N", 0.3333, 0.1667, 0.0694], ["N", 0.5, 0.5, 0.0694], ["N", 0.6667, 0.8333, 0.0694], ["N", 0.5, 0.0, 0.0694], ["N", 0.6667, 0.3333, 0.0694], ["N", 0.8333, 0.6667, 0.0694], ["N", 0.8333, 0.1667, 0.0694], ["Ga", 0.0, 0.5, 0.1114], ["Ga", 0.1667, 0.8333, 0.1114], ["Ga", 0.0, 0.0, 0.1114], ["Ga", 0.1667, 0.3333, 0.1114], ["Ga", 0.3333, 0.6667, 0.1114], ["Ga", 0.3333, 0.1667, 0.1114], ["Ga", 0.5, 0.5, 0.1114], ["Ga", 0.6667, 0.8333, 0.1114], ["Ga", 0.5, 0.0, 0.1114], ["Ga", 0.6667, 0.3333, 0.1114], ["Ga", 0.8333, 0.6667, 0.1114], ["Ga", 0.8333, 0.1667, 0.1114], ["N", 0.1667, 0.6667, 0.1251], ["N", 0.3333, 1.0, 0.1251], ["N", 0.1667, 0.1667, 0.1251], ["N", 0.3333, 0.5, 0.1251], ["N", 0.5, 0.8333, 0.1251], ["N", 0.5, 0.3333, 0.1251], ["N", 0.6667, 0.6667, 0.1251], ["N", 0.8333, 1.0, 0.1251], ["N", 0.6667, 0.1667, 0.1251], ["N", 0.8333, 0.5, 0.1251], ["N", 0.0, 0.8333, 0.1251], ["N", 1.0, 0.3333, 0.1251], ["Ga", 0.1667, 0.6667, 0.1671], ["Ga", 0.3333, 1.0, 0.1671], ["Ga", 0.1667, 0.1667, 0.1671], ["Ga", 0.3333, 0.5, 0.1671], ["Ga", 0.5, 0.8333, 0.1671], ["Ga", 0.5, 0.3333, 0.1671], ["Ga", 0.6667, 0.6667, 0.1671], ["Ga", 0.8333, 1.0, 0.1671], ["Ga", 0.6667, 0.1667, 0.1671], ["Ga", 0.8333, 0.5, 0.1671], ["Ga", 0.0, 0.8333, 0.1671], ["Ga", 1.0, 0.3333, 0.1671], ["N", 0.0, 0.5, 0.1808], ["N", 0.1667, 0.8333, 0.1808], ["N", 0.0, 0.0, 0.1808], ["N", 0.1667, 0.3333, 0.1808], ["N", 0.3333, 0.6667, 0.1808], ["N", 0.3333, 0.1667, 0.1808], ["N", 0.5, 0.5, 0.1808], ["N", 0.6667, 0.8333, 0.1808], ["N", 0.5, 0.0, 0.1808], ["N", 0.6667, 0.3333, 0.1808], ["N", 0.8333, 0.6667, 0.1808], ["N", 0.8333, 0.1667, 0.1808], ["Ga", 0.0, 0.5, 0.2228], ["Ga", 0.1667, 0.8333, 0.2228], ["Ga", 0.0, 0.0, 0.2228], ["Ga", 0.1667, 0.3333, 0.2228], ["Ga", 0.3333, 0.6667, 0.2228], ["Ga", 0.3333, 0.1667, 0.2228], ["Ga", 0.5, 0.5, 0.2228], ["Ga", 0.6667, 0.8333, 0.2228], ["Ga", 0.5, 0.0, 0.2228], ["Ga", 0.6667, 0.3333, 0.2228], ["Ga", 0.8333, 0.6667, 0.2228], ["Ga", 0.8333, 0.1667, 0.2228], ["N", 0.1667, 0.6667, 0.2365], ["N", 0.3333, 1.0, 0.2365], ["N", 0.1667, 0.1667, 0.2365], ["N", 0.3333, 0.5, 0.2365], ["N", 0.5, 0.8333, 0.2365], ["N", 0.5, 0.3333, 0.2365], ["N", 0.6667, 0.6667, 0.2365], ["N", 0.8333, 1.0, 0.2365], ["N", 0.6667, 0.1667, 0.2365], ["N", 0.8333, 0.5, 0.2365], ["N", 0.0, 0.8333, 0.2365], ["N", 1.0, 0.3333, 0.2365], ["H", 0.3333, 1.0, 0.2584], ["H", 0.1667, 0.1667, 0.2584], ["H", 0.3333, 0.5, 0.2584], ["H", 0.5, 0.8333, 0.2584], ["H", 0.6667, 0.6667, 0.2584], ["H", 0.6667, 0.1667, 0.2584], ["H", 0.8333, 0.5, 0.2584], ["H", 0.0, 0.8333, 0.2584], ["H", 1.0, 0.3333, 0.2584], ["O", 0.8149, 0.6419, 0.8518], ["Hf", 0.6819, 0.4012, 0.7665], ["N", 0.0054, 0.5352, 0.957], ["Hf", 0.2588, 0.5942, 0.8259], ["N", 0.1996, 0.1796, 0.8038], ["O", 0.8399, 0.3662, 0.6854], ["N", 0.27, 0.9225, 0.8046], ["O", 0.4961, 0.4968, 0.6385], ["O", 0.502, 0.4898, 0.9578], ["O", 0.6408, 0.0605, 0.6938], ["Hf", 0.1242, 0.1467, 0.6631], ["O", 0.8768, 0.1975, 0.8559], ["N", 0.7234, 0.9112, 0.8563], ["N", 0.7555, 0.5273, 0.7311], ["O", 0.5462, 0.8508, 0.9139], ["O", 0.1634, 0.8348, 0.6402], ["Hf", 0.6528, 0.5129, 0.8782], ["O", 0.6269, 0.3361, 0.6399], ["O", 0.8224, 0.2102, 0.6411], ["O", 0.9505, 0.1446, 0.6908], ["Hf", 0.3814, 0.3642, 0.817], ["Al", 0.9235, 0.7479, 0.7787], ["Hf", 0.0077, 0.1617, 0.9408], ["O", 0.5346, 0.0039, 0.9604], ["Hf", 0.9206, 0.074, 0.8764], ["O", 0.3276, 0.2204, 0.8532], ["Hf", 0.8204, 0.815, 0.9381], ["Al", 0.5162, 0.6886, 0.7885], ["Hf", 0.5297, 0.3324, 0.9391], ["Al", 0.666, 0.9795, 0.9413], ["Hf", 0.4461, 0.3475, 0.6726], ["N", 0.6506, 0.8375, 0.7035], ["Hf", 0.0173, 0.4446, 0.7757], ["O", 0.49, 0.4909, 0.8543], ["Al", 0.4965, 0.7652, 0.7277], ["O", 0.1009, 0.2136, 0.8997], ["Al", 0.8906, 0.5078, 0.7107], ["O", 0.3547, 0.8884, 0.6879], ["O", 0.9907, 0.9647, 0.6406], ["O", 0.8655, 0.8182, 0.7521], ["O", 0.4745, 0.1302, 0.9167], ["O", 0.0913, 0.2814, 0.6397], ["Hf", 0.4729, 0.0594, 0.7219], ["Hf", 0.7137, 0.1363, 0.774], ["O", 0.2791, 0.9743, 0.7382], ["O", 0.5439, 0.6727, 0.7514], ["O", 0.9783, 0.4708, 0.7377], ["O", 0.4283, 0.7821, 0.8007], ["Al", 0.9795, 0.3411, 0.6609], ["N", 0.3441, 0.6977, 0.6446], ["O", 0.981, 0.8895, 0.8044], ["O", 0.1067, 0.429, 0.6894], ["N", 0.5993, 0.1993, 0.7513], ["O", 0.6921, 0.3615, 0.9646], ["Hf", 0.1051, 0.2735, 0.7196], ["Al", 0.1841, 0.6755, 0.9516], ["O", 0.0817, 0.3113, 0.7651], ["Hf", 0.986, 0.7935, 0.6633], ["O", 0.8475, 0.0784, 0.802], ["O", 0.6726, 0.7348, 0.8052], ["O", 0.0672, 0.7694, 0.7585], ["Al", 0.7763, 0.0289, 0.7081], ["Hf", 0.1963, 0.6302, 0.6756], ["Hf", 0.4235, 0.9265, 0.8299], ["O", 0.8308, 0.6639, 0.9603], ["O", 0.1486, 0.9769, 0.6849], ["Hf", 0.0245, 0.1112, 0.7803], ["O", 0.6684, 0.8273, 0.9602], ["Hf", 0.2967, 0.3664, 0.88], ["N", 0.2263, 0.8553, 0.9564], ["Al", 0.3863, 0.015, 0.9465], ["Al", 0.747, 0.0689, 0.8339], ["O", 0.8327, 0.5836, 0.7951], ["Hf", 0.4729, 0.6451, 0.9336], ["Hf", 0.8361, 0.4653, 0.8289], ["O", 0.6393, 0.7995, 0.6421], ["O", 0.0233, 0.6578, 0.6894], ["Hf", 0.0713, 0.9174, 0.7278], ["N", 0.3074, 0.1823, 0.6424], ["N", 0.2609, 0.2893, 0.6935], ["O", 0.2263, 0.4193, 0.8459], ["O", 0.3678, 0.6788, 0.7013], ["N", 0.3335, 0.6522, 0.9589], ["O", 0.8933, 0.8087, 0.6984], ["N", 0.6638, 0.3502, 0.8567], ["Hf", 0.7157, 0.6903, 0.7229], ["O", 0.1514, 0.309, 0.9624], ["O", 0.5094, 0.0161, 0.6415], ["Hf", 0.2693, 0.8255, 0.7691], ["O", 0.4625, 0.3456, 0.8995], ["O", 0.8199, 0.1326, 0.9592], ["O", 0.4629, 0.8867, 0.7459], ["O", 0.0389, 0.5033, 0.6416], ["O", 0.0412, 0.5203, 0.8273], ["O", 0.3235, 0.9997, 0.8569], ["Hf", 0.183, 0.0242, 0.8297], ["Hf", 0.3307, 0.0154, 0.6607], ["N", 0.9893, 0.9863, 0.9573], ["O", 0.8242, 0.0011, 0.9154], ["O", 0.3504, 0.5305, 0.9038], ["O", 0.8137, 0.0974, 0.743], ["O", 0.724, 0.4611, 0.9165], ["N", 0.0821, 0.0936, 0.7396], ["O", 0.5277, 0.3861, 0.7906], ["O", 0.8065, 0.6705, 0.6408], ["O", 0.1929, 0.6214, 0.7825], ["O", 0.6002, 0.5588, 0.6873], ["Al", 0.8359, 0.5086, 0.9469], ["O", 0.6827, 0.6843, 0.9084], ["Hf", 0.6708, 0.2212, 0.6657], ["Hf", 0.4867, 0.1754, 0.8744], ["Hf", 0.5083, 0.8417, 0.6696], ["O", 0.3865, 0.166, 0.9633], ["O", 0.5643, 0.0324, 0.8661], ["O", 0.0061, 0.9753, 0.8561], ["Hf", 0.814, 0.8099, 0.8341], ["Al", 0.6402, 0.6446, 0.6539], ["N", 0.4791, 0.1843, 0.6871], ["Al", 0.5572, 0.87, 0.8761], ["N", 0.8104, 0.3376, 0.7917], ["O", 0.3886, 0.7542, 0.8554], ["O", 0.6091, 0.0586, 0.8118], ["O", 0.3717, 0.5297, 0.801]]}, "definitions": "The barrier for holes is the channel's valence edge less the insulator's, and that for electrons is the insulator's conduction edge less the channel's. By our own rule, the glass's valence edge passes over one filled level for every 20 anions, which in oxides usually puts it 0.2 to 0.7 eV under the highest, and with nitrogen can put it further. Its conduction edge passes over up to as many empty levels that are spread over fewer than ten atoms.", "run_times": ["r²SCAN and HSE06 on the channel's crystal (4 atoms): 11 s on 16 vCPUs (Intel Xeon).", "melt, quench and vibrations of the glass with PET-MAD, 6 runs (107 atoms): 1,385 to 3,462 s each on 4 vCPUs (AMD EPYC, Intel Xeon).", "r²SCAN relaxation of the glass in the DFT code, 6 runs (107 atoms): 176 to 462 s each on 16 vCPUs (AMD EPYC, Intel Xeon).", "levels of the glass in the DFT code, once with HSE06 and twice with dielectric-dependent PBE0, 6 runs (107 atoms): 370 to 725 s each on 16 vCPUs (AMD EPYC, Intel Xeon).", "melt and quench of the insulator on the channel with PET-MAD, 10 runs (291 atoms): 1,362 to 1,567 s each on 16 vCPUs (AMD EPYC).", "r²SCAN relaxation of the stack in the DFT code, 10 runs (381 atoms): 504 to 1,273 s each on 16 vCPUs (Intel Xeon)."]}